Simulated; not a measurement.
{"pair": "Mo–Hf", "atomic_numbers": [42, 72], "series": ["Short-range repulsion between Mo and another atom", "Short-range repulsion between Hf and another atom"], "about": "The energy of two neutral atoms as they're pushed together, over that of the separate atoms in the same method. It sets how an ion scatters and slows in plasma etching, sputtering and implantation. Each value is that of the lowest electronic state found with the nuclei at rest. A real collision can be too fast to stay in that state, and can eject electrons, and in a solid the neighbours change the last few eV.", "method": "All-electron calculations in PySCF, spin-unrestricted, with scalar relativity (spin-free X2C), Gaussian nuclei, density fitting and no spin–orbit coupling. The basis is Dyall's uncontracted all-electron triple-zeta one, to which we added even-tempered diffuse functions, and d and f functions in its gaps. It has no counterpoise correction. Of the functionals, r²SCAN is the main one, and only ωB97M-V has a term for dispersion.", "search": "At each distance r²SCAN searched the spins and the numbers of filled σ, π, δ and φ orbitals, in the like double-zeta basis, with real orbitals and the symmetry C2v. It moved one electron at a time, tried the neighbouring distances' configurations and orbitals, and tried opposite spins on the two atoms. The other methods ranked up to twelve of its configurations within 2 eV of its lowest, in that basis. Its own lowest few and each of theirs were then run in the triple-zeta basis, where each method gives its lowest. They all start from r²SCAN's orbitals, so they can miss a state that it puts higher or lacks, as where Hartree–Fock would part the two spins further, or slide into another of the same symmetry. No solution's stability was tested, so one may be a saddle point, and too high. For each free atom, up to eight within 2 eV were run in every method. A d-block atom was also run from every high-spin filling of its s and d orbitals, and of their hybrids. Under about 100 eV, Hartree–Fock then made a like search of its own for the pair, and gives the lower of its two results. MP2 and CCSD(T) weren't run on that search's states.", "correlated_methods": "CCSD(T) is unrestricted MP2 in the triple-zeta basis, plus the difference between CCSD(T) and MP2 in the double-zeta one, without its highest empty orbitals. For the pair it's the lowest over the configurations that are lowest in r²SCAN, ωB97M-V or MP2. A run with an amplitude over 0.6 has broken down, and isn't counted, for the pair or for an atom. CCSD(T) also needs the same Hartree–Fock determinant in both bases. So under 100 eV it isn't given where a jump in the difference between their MP2 correlation energies suggests otherwise, as at about 0.2% of points. MP2 and CCSD(T) correlate the outer 36 of the 114 electrons, and are given only at distances where a gap still lies between those and the rest. In MP2 tests of four heavy pairs that freeze shallow shells, that raised the repulsion by up to 4% at 20 to 110 eV, and by up to 16% at a few eV.", "formulas": "ZBL, Kr–C and Molière aren't calculations of this pair. They're the general screened Coulomb formulas that simulators of sputtering and implantation use, with the last two on Firsov's screening length, as in SDTrimSP's manual (Mutzke et al., report IPP 2019-02).", "numerical_checks": "A sample of 89 pairs was searched again, about twice as widely. Atoms with open d shells are the hardest to search, and there is one such atom in 39 of those pairs, and two in 14. Of the sample's 1845 distances, the second search was over 0.05 eV lower at 5 (at worst by 0.08 eV, for Mg–La at 2.2 Å, or 4% of its energy of 2.11 eV), and the first at 4 (at worst by 0.12 eV, for Br–Zr at 2 Å, or 7.1% of its energy of -1.67 eV). At 24 test geometries of 12 pairs, a much finer grid, exact integrals on the same density, and dropping fewer nearly dependent functions each moved r²SCAN's repulsion by at most 0.004 eV, and at most 0.7%.", "lab_check": "This sort of pair hasn't been checked against measurements, which we have only for pairs of noble gases. Pairs of noble gases missed our check against 26 curves of 14 pairs, which were fitted to the scattering of fast beams between 1954 and 1974, and mostly come from one review (Leonas, Sov. Phys. Usp. 15, 266 (1973)). At the middles of those curves, from 0.4 to 78 eV, r²SCAN's closest approach is off by a mean 5.4% (the mark was 5%, the signed mean is +3.7% and the worst 13%), CCSD(T)'s by 5.4% and the ZBL formula's by 9.7%. In its changes between pairs, of a mean 0.61 Å, r²SCAN is off by 21% (the mark was a third), with the right sign in 219 of the 222 over 0.1 Å.", "doubts": ["All the methods lack spin–orbit coupling, which is strong in Hf. In rough tests of six pairs with W, Pt, Pb or Bi (smeared r²SCAN without spin, in the double-zeta basis), it raised the repulsion by 8 to 48% at 2 to 5 eV, and moved it by up to 5% near 35 eV, and by at most 0.6% over 200 eV. So the last few eV are probably too low, and the free atom's spin needn't be the real one's.", "Some of these results are doubtful; see the notes after them."], "free_atoms_in_r²SCAN": {"Mo": {"spin": 6, "highest_filled_level_eV": -4.82}, "Hf": {"spin": 2, "highest_filled_level_eV": -3.78}}, "energies_eV": [{"distance_Å": 0.35, "r²SCAN": 10130.1, "LDA": 10109.0, "PBE0": 10124.6, "ωB97M-V": 10129.5, "Hartree–Fock": 10134.5, "ZBL": 11127.8, "Kr–C": 10016.2, "Molière": 11459.8}, {"distance_Å": 0.4, "r²SCAN": 6936.9, "LDA": 6918.6, "PBE0": 6932.8, "ωB97M-V": 6936.9, "Hartree–Fock": 6944.1, "ZBL": 7648.3, "Kr–C": 6818.7, "Molière": 8161.4}, {"distance_Å": 0.45, "r²SCAN": 4861.1, "LDA": 4845.5, "PBE0": 4857.6, "ωB97M-V": 4860.4, "Hartree–Fock": 4867.0, "ZBL": 5406.2, "Kr–C": 4768.4, "Molière": 5934.2}, {"distance_Å": 0.5, "r²SCAN": 3418.3, "LDA": 3405.9, "PBE0": 3415.5, "ωB97M-V": 3417.6, "Hartree–Fock": 3421.3, "ZBL": 3909.0, "Kr–C": 3409.6, "Molière": 4381.1}, {"distance_Å": 0.6, "r²SCAN": 1787.3, "LDA": 1778.6, "PBE0": 1785.9, "ωB97M-V": 1787.1, "Hartree–Fock": 1790.5, "ZBL": 2154.1, "Kr–C": 1837.8, "Molière": 2466.9}, {"distance_Å": 0.7, "r²SCAN": 1010.6, "LDA": 1003.6, "PBE0": 1010.0, "ωB97M-V": 1011.0, "Hartree–Fock": 1015.8, "ZBL": 1251.4, "Kr–C": 1044.6, "Molière": 1431.8}, {"distance_Å": 0.8, "r²SCAN": 592.2, "LDA": 586.2, "PBE0": 591.9, "ωB97M-V": 592.8, "Hartree–Fock": 598.9, "ZBL": 756.1, "Kr–C": 616.8, "Molière": 848.9}, {"distance_Å": 0.9, "r²SCAN": 349.9, "LDA": 344.8, "PBE0": 349.9, "ωB97M-V": 350.6, "Hartree–Fock": 357.4, "ZBL": 471.4, "Kr–C": 374.3, "Molière": 511.4}, {"distance_Å": 1.0, "r²SCAN": 208.3, "LDA": 204.0, "PBE0": 208.5, "ωB97M-V": 209.0, "Hartree–Fock": 216.0, "ZBL": 301.8, "Kr–C": 231.8, "Molière": 312.0}, {"distance_Å": 1.1, "r²SCAN": 124.9, "LDA": 121.2, "PBE0": 125.2, "ωB97M-V": 125.6, "Hartree–Fock": 132.7, "ZBL": 197.7, "Kr–C": 145.7, "Molière": 192.2}, {"distance_Å": 1.2, "r²SCAN": 74.93, "LDA": 71.42, "PBE0": 75.19, "ωB97M-V": 75.55, "Hartree–Fock": 82.66, "MP2": 71.37, "CCSD(T)": 75.14, "ZBL": 132.2, "Kr–C": 92.64, "Molière": 119.4}, {"distance_Å": 1.3, "r²SCAN": 44.31, "LDA": 40.96, "PBE0": 44.51, "ωB97M-V": 44.84, "Hartree–Fock": 51.9, "MP2": 40.73, "CCSD(T)": 44.4, "ZBL": 90.07, "Kr–C": 59.43, "Molière": 74.73}, {"distance_Å": 1.4, "r²SCAN": 25.42, "LDA": 22.17, "PBE0": 25.56, "ωB97M-V": 25.85, "Hartree–Fock": 32.84, "MP2": 21.7, "CCSD(T)": 25.34, "ZBL": 62.43, "Kr–C": 38.41, "Molière": 47.04}, {"distance_Å": 1.5, "r²SCAN": 13.87, "LDA": 10.71, "PBE0": 13.99, "ωB97M-V": 14.25, "Hartree–Fock": 20.9, "MP2": 9.97, "CCSD(T)": 13.64, "ZBL": 43.94, "Kr–C": 24.97, "Molière": 29.76}, {"distance_Å": 1.6, "r²SCAN": 6.995, "LDA": 3.966, "PBE0": 7.173, "ωB97M-V": 7.419, "Hartree–Fock": 13.33, "MP2": 2.93, "CCSD(T)": 6.683, "ZBL": 31.36, "Kr–C": 16.31, "Molière": 18.91}, {"distance_Å": 1.8, "r²SCAN": 0.183, "LDA": -2.435, "PBE0": 0.437, "ωB97M-V": 0.814, "Hartree–Fock": 5.867, "MP2": -2.769, "CCSD(T)": 0.1, "ZBL": 16.56, "Kr–C": 7.045, "Molière": 7.722}, {"distance_Å": 2.0, "r²SCAN": -2.086, "LDA": -4.668, "PBE0": -1.982, "ωB97M-V": -1.663, "Hartree–Fock": 3.039, "MP2": -4.043, "CCSD(T)": -2.404, "ZBL": 9.091, "Kr–C": 3.083, "Molière": 3.193}, {"distance_Å": 2.2, "r²SCAN": -2.392, "LDA": -4.801, "PBE0": -2.251, "ωB97M-V": -1.861, "Hartree–Fock": 1.818, "MP2": -3.777, "CCSD(T)": -2.415, "ZBL": 5.139, "Kr–C": 1.363, "Molière": 1.334}], "closest_approach": {"about": "The turning point of a head-on collision with that energy in the centre-of-mass frame, by interpolating each method's energies.", "values": [{"energy_eV": 1, "distance_Å": {"r²SCAN": 1.76, "LDA": 1.669, "PBE0": 1.772, "ωB97M-V": 1.79, "MP2": 1.644, "CCSD(T)": 1.758, "ZBL": 2.814, "Kr–C": 2.276, "Molière": 2.266}, "formulas'_errors_in_%_of_r²SCAN's_distance": {"ZBL": 59.9, "Kr–C": 29.3, "Molière": 28.8}, "of_the_methods_but_Hartree–Fock": {"spread_in_%_of_r²SCAN's_distance": 8.3, "against_ZBL": "all stop the atoms closer together"}}, {"energy_eV": 3, "distance_Å": {"r²SCAN": 1.691, "LDA": 1.62, "PBE0": 1.698, "ωB97M-V": 1.71, "Hartree–Fock": 2.005, "MP2": 1.599, "CCSD(T)": 1.687, "ZBL": 2.396, "Kr–C": 2.007, "Molière": 2.014}, "formulas'_errors_in_%_of_r²SCAN's_distance": {"ZBL": 41.7, "Kr–C": 18.7, "Molière": 19.1}, "of_the_methods_but_Hartree–Fock": {"spread_in_%_of_r²SCAN's_distance": 6.6, "against_ZBL": "all stop the atoms closer together"}}, {"energy_eV": 10, "distance_Å": {"r²SCAN": 1.55, "LDA": 1.508, "PBE0": 1.552, "ωB97M-V": 1.556, "Hartree–Fock": 1.666, "MP2": 1.5, "CCSD(T)": 1.546, "ZBL": 1.967, "Kr–C": 1.716, "Molière": 1.742}, "formulas'_errors_in_%_of_r²SCAN's_distance": {"ZBL": 26.9, "Kr–C": 10.7, "Molière": 12.4}, "of_the_methods_but_Hartree–Fock": {"spread_in_%_of_r²SCAN's_distance": 3.6, "against_ZBL": "all stop the atoms closer together"}}, {"energy_eV": 30, "distance_Å": {"r²SCAN": 1.371, "LDA": 1.352, "PBE0": 1.372, "ωB97M-V": 1.374, "Hartree–Fock": 1.42, "MP2": 1.35, "CCSD(T)": 1.371, "ZBL": 1.613, "Kr–C": 1.457, "Molière": 1.498}, "formulas'_errors_in_%_of_r²SCAN's_distance": {"ZBL": 17.7, "Kr–C": 6.3, "Molière": 9.3}, "of_the_methods_but_Hartree–Fock": {"spread_in_%_of_r²SCAN's_distance": 1.7, "against_ZBL": "all stop the atoms closer together"}}, {"energy_eV": 100, "distance_Å": {"r²SCAN": 1.144, "LDA": 1.137, "PBE0": 1.144, "ωB97M-V": 1.145, "Hartree–Fock": 1.16, "ZBL": 1.272, "Kr–C": 1.183, "Molière": 1.238}, "formulas'_errors_in_%_of_r²SCAN's_distance": {"ZBL": 11.2, "Kr–C": 3.4, "Molière": 8.2}, "of_the_methods_but_Hartree–Fock": {"spread_in_%_of_r²SCAN's_distance": 0.7, "against_ZBL": "all stop the atoms closer together"}}, {"energy_eV": 300, "distance_Å": {"r²SCAN": 0.93, "LDA": 0.926, "PBE0": 0.93, "ωB97M-V": 0.93, "Hartree–Fock": 0.934, "ZBL": 1.001, "Kr–C": 0.946, "Molière": 1.008}, "formulas'_errors_in_%_of_r²SCAN's_distance": {"ZBL": 7.7, "Kr–C": 1.7, "Molière": 8.4}, "of_the_methods_but_Hartree–Fock": {"spread_in_%_of_r²SCAN's_distance": 0.4, "against_ZBL": "all stop the atoms closer together"}}, {"energy_eV": 1000, "distance_Å": {"r²SCAN": 0.702, "LDA": 0.701, "PBE0": 0.702, "ωB97M-V": 0.702, "Hartree–Fock": 0.703, "ZBL": 0.744, "Kr–C": 0.708, "Molière": 0.768}, "formulas'_errors_in_%_of_r²SCAN's_distance": {"ZBL": 5.9, "Kr–C": 0.9, "Molière": 9.5}, "of_the_methods_but_Hartree–Fock": {"spread_in_%_of_r²SCAN's_distance": 0.2, "against_ZBL": "all stop the atoms closer together"}}, {"energy_eV": 3000, "distance_Å": {"r²SCAN": 0.519, "LDA": 0.519, "PBE0": 0.519, "ωB97M-V": 0.519, "Hartree–Fock": 0.519, "ZBL": 0.543, "Kr–C": 0.52, "Molière": 0.565}, "formulas'_errors_in_%_of_r²SCAN's_distance": {"ZBL": 4.6, "Kr–C": 0.1, "Molière": 8.9}, "of_the_methods_but_Hartree–Fock": {"spread_in_%_of_r²SCAN's_distance": 0.1, "against_ZBL": "all stop the atoms closer together"}}]}, "momentum_transfer_cross_section": {"about": "The classical scattering integral of 1 − cos θ over the impact area, at that energy in the centre-of-mass frame, by our own quadrature. A calculated curve counts only where it's positive, so the pair's attraction is left out. The nuclear stopping is the energy that the moving atom loses to one at rest, integrated over the impact area, and so is that area times half its loss in a head-on collision. It's for the elements' mean masses, and leaves out electronic stopping.", "values": [{"energy_eV": 100, "area_Å²": {"r²SCAN": 4.63, "LDA": 4.57, "PBE0": 4.64, "ωB97M-V": 4.64, "ZBL": 5.85, "Kr–C": 4.98, "Molière": 5.39}, "formulas'_errors_in_%_of_r²SCAN's_area": {"ZBL": 26.2, "Kr–C": 7.5, "Molière": 16.2}, "nuclear_stopping": {"Mo on Hf": {"energy_in_the_laboratory_eV": 154, "eV_Å²": {"r²SCAN": 324.0, "ZBL": 409.0}}, "Hf on Mo": {"energy_in_the_laboratory_eV": 286, "eV_Å²": {"r²SCAN": 603.0, "ZBL": 761.0}}}}, {"energy_eV": 300, "area_Å²": {"r²SCAN": 3.14, "LDA": 3.12, "PBE0": 3.14, "ωB97M-V": 3.14, "ZBL": 3.69, "Kr–C": 3.27, "Molière": 3.66}, "formulas'_errors_in_%_of_r²SCAN's_area": {"ZBL": 17.6, "Kr–C": 4.1, "Molière": 16.6}, "nuclear_stopping": {"Mo on Hf": {"energy_in_the_laboratory_eV": 461, "eV_Å²": {"r²SCAN": 658.0, "ZBL": 774.0}}, "Hf on Mo": {"energy_in_the_laboratory_eV": 858, "eV_Å²": {"r²SCAN": 1220.0, "ZBL": 1440.0}}}}, {"energy_eV": 1000, "area_Å²": {"r²SCAN": 1.86, "LDA": 1.86, "PBE0": 1.86, "ωB97M-V": 1.87, "ZBL": 2.1, "Kr–C": 1.9, "Molière": 2.21}, "formulas'_errors_in_%_of_r²SCAN's_area": {"ZBL": 12.4, "Kr–C": 1.7, "Molière": 18.4}, "nuclear_stopping": {"Mo on Hf": {"energy_in_the_laboratory_eV": 1538, "eV_Å²": {"r²SCAN": 1300.0, "ZBL": 1470.0}}, "Hf on Mo": {"energy_in_the_laboratory_eV": 2860, "eV_Å²": {"r²SCAN": 2430.0, "ZBL": 2730.0}}}}, {"energy_eV": 3000, "area_Å²": {"r²SCAN": 1.05, "LDA": 1.05, "PBE0": 1.05, "ωB97M-V": 1.05, "ZBL": 1.16, "Kr–C": 1.06, "Molière": 1.26}, "formulas'_errors_in_%_of_r²SCAN's_area": {"ZBL": 10.7, "Kr–C": 1.1, "Molière": 20.0}, "nuclear_stopping": {"Mo on Hf": {"energy_in_the_laboratory_eV": 4613, "eV_Å²": {"r²SCAN": 2200.0, "ZBL": 2430.0}}, "Hf on Mo": {"energy_in_the_laboratory_eV": 8581, "eV_Å²": {"r²SCAN": 4090.0, "ZBL": 4530.0}}}}]}, "electronic_states": {"about": "In r²SCAN. The screening is the energy as a share of the bare nuclei's repulsion. The spin is the excess of electrons with one spin over those with the other, or 2S. Where S² is well over S(S + 1), the determinant mixes several spin states, and its spin needn't be the true ground state's. Other methods' spins are given where their lowest configuration's differs. A dipole is positive if the second atom's end is. The next configuration's energy is over the lowest's, and is given only where one that was run lies within 1 eV. It has to differ in its numbers of σ, π, δ or φ electrons, or of doubly filled orbitals.", "values": [{"distance_Å": 0.35, "screening": 0.0814, "electrons": "40 σ, 47 π, 23 δ, 4 φ", "spin": 2, "S²": 2.01, "highest_filled_level_eV": -4.18, "dipole_D": -1.04, "spin_in_other_methods": {"Hartree–Fock": 4}, "next_configuration_eV": 0.07, "starts_tried": 25}, {"distance_Å": 0.4, "screening": 0.0637, "electrons": "40 σ, 48 π, 22 δ, 4 φ", "spin": 2, "S²": 2.02, "highest_filled_level_eV": -2.25, "dipole_D": 0.05, "next_configuration_eV": 0.34, "starts_tried": 20}, {"distance_Å": 0.45, "screening": 0.0502, "electrons": "42 σ, 48 π, 20 δ, 4 φ", "spin": 0, "S²": 0.0, "highest_filled_level_eV": -3.4, "dipole_D": -5.2, "starts_tried": 15}, {"distance_Å": 0.5, "screening": 0.0393, "electrons": "42 σ, 48 π, 20 δ, 4 φ", "spin": 0, "S²": 0.0, "highest_filled_level_eV": -4.22, "dipole_D": -1.76, "starts_tried": 8}, {"distance_Å": 0.6, "screening": 0.0246, "electrons": "42 σ, 48 π, 20 δ, 4 φ", "spin": 0, "S²": 0.0, "highest_filled_level_eV": -4.37, "dipole_D": 0.5, "starts_tried": 5}, {"distance_Å": 0.7, "screening": 0.0162, "electrons": "42 σ, 48 π, 20 δ, 4 φ", "spin": 0, "S²": 0.0, "highest_filled_level_eV": -4.67, "dipole_D": 0.55, "starts_tried": 5}, {"distance_Å": 0.8, "screening": 0.0109, "electrons": "42 σ, 48 π, 20 δ, 4 φ", "spin": 0, "S²": 0.0, "highest_filled_level_eV": -5.43, "dipole_D": 0.1, "starts_tried": 5}, {"distance_Å": 0.9, "screening": 0.00723, "electrons": "42 σ, 48 π, 20 δ, 4 φ", "spin": 0, "S²": 0.0, "highest_filled_level_eV": -5.53, "dipole_D": -0.37, "starts_tried": 5}, {"distance_Å": 1.0, "screening": 0.00478, "electrons": "42 σ, 48 π, 20 δ, 4 φ", "spin": 0, "S²": 0.0, "highest_filled_level_eV": -5.04, "dipole_D": -0.63, "starts_tried": 5}, {"distance_Å": 1.1, "screening": 0.00316, "electrons": "42 σ, 48 π, 20 δ, 4 φ", "spin": 0, "S²": 0.0, "highest_filled_level_eV": -4.77, "dipole_D": -0.6, "starts_tried": 6}, {"distance_Å": 1.2, "screening": 0.00206, "electrons": "42 σ, 48 π, 20 δ, 4 φ", "spin": 0, "S²": 0.0, "highest_filled_level_eV": -4.64, "dipole_D": -0.38, "starts_tried": 35}, {"distance_Å": 1.3, "screening": 0.00132, "electrons": "42 σ, 48 π, 20 δ, 4 φ", "spin": 0, "S²": 0.0, "highest_filled_level_eV": -4.03, "dipole_D": -0.04, "starts_tried": 42}, {"distance_Å": 1.4, "screening": 0.000817, "electrons": "42 σ, 48 π, 20 δ, 4 φ", "spin": 0, "S²": 0.0, "highest_filled_level_eV": -3.41, "dipole_D": 0.34, "starts_tried": 43}, {"distance_Å": 1.5, "screening": 0.000478, "electrons": "42 σ, 48 π, 20 δ, 4 φ", "spin": 0, "S²": 0.0, "highest_filled_level_eV": -3.0, "dipole_D": 0.71, "spin_in_other_methods": {"Hartree–Fock": 2}, "next_configuration_eV": 0.65, "starts_tried": 45}, {"distance_Å": 1.6, "screening": 0.000257, "electrons": "43 σ, 48 π, 19 δ, 4 φ", "spin": 2, "S²": 2.0, "highest_filled_level_eV": -3.52, "dipole_D": -0.8, "spin_in_other_methods": {"LDA": 0, "PBE0": 0, "ωB97M-V": 0, "MP2": 0, "CCSD(T)": 0}, "next_configuration_eV": 0.06, "starts_tried": 48}, {"distance_Å": 1.8, "screening": 7.55e-06, "electrons": "43 σ, 48 π, 19 δ, 4 φ", "spin": 2, "S²": 2.01, "highest_filled_level_eV": -3.53, "dipole_D": -0.61, "spin_in_other_methods": {"Hartree–Fock": 4, "MP2": 0}, "next_configuration_eV": 0.33, "starts_tried": 47}, {"distance_Å": 2.0, "screening": -9.58e-05, "electrons": "44 σ, 48 π, 18 δ, 4 φ", "spin": 2, "S²": 2.09, "highest_filled_level_eV": -3.77, "dipole_D": -0.75, "spin_in_other_methods": {"Hartree–Fock": 4, "MP2": 0}, "next_configuration_eV": 0.56, "starts_tried": 44}, {"distance_Å": 2.2, "screening": -0.000121, "electrons": "44 σ, 48 π, 18 δ, 4 φ", "spin": 2, "S²": 2.34, "highest_filled_level_eV": -3.58, "dipole_D": -0.05, "spin_in_other_methods": {"Hartree–Fock": 4, "MP2": 0}, "next_configuration_eV": 0.31, "starts_tried": 51}]}, "convergence_with_the_basis": [{"distance_Å": 0.5, "r²SCAN_eV": {"double_zeta": 3441.9, "triple_zeta": 3418.3, "quadruple_zeta": 3411.6}, "triple_over_quadruple_in_%": 0.2}, {"distance_Å": 0.9, "r²SCAN_eV": {"double_zeta": 354.0, "triple_zeta": 349.9, "quadruple_zeta": 347.2}, "triple_over_quadruple_in_%": 0.8}, {"distance_Å": 1.4, "r²SCAN_eV": {"double_zeta": 25.91, "triple_zeta": 25.42, "quadruple_zeta": 25.02}, "triple_over_quadruple_in_%": 1.6}, {"distance_Å": 1.6, "r²SCAN_eV": {"double_zeta": 7.217, "triple_zeta": 6.995, "quadruple_zeta": 6.848}, "triple_over_quadruple_in_%": 2.1}], "against_VASP": {"about": "How close VASP's PAW files can come. These are other runs than those above: r²SCAN without spin and with Fermi smearing of 0.3 eV, for the pair and its atoms, so that both codes treat spin and occupations alike. The values are free energies. VASP had its PBE-made files, a cubic box of 11 Å and the stated cutoff. Its error is against PySCF with all electrons, and includes those of its frozen cores, its overlapping spheres, its cutoff and its box, and that of PySCF's basis. The box's reached 3.5% in tests with Cs, at 3 eV. VASP's error is given as a percentage only where the all-electron repulsion is over 3 eV. A null is a run that didn't converge or finish, as VASP's may not where its spheres overlap far.", "values": [{"distance_Å": 1.1, "all_electrons_eV": 120.9, "VASP_eV": {"Mo and Hf at 400 eV": 7.904, "Mo_pv and Hf_pv at 400 eV": 113.3, "Mo_sv_GW and Hf_sv_GW at 900 eV": 132.6}, "error_in_%": {"Mo and Hf at 400 eV": -93.5, "Mo_pv and Hf_pv at 400 eV": -6.3, "Mo_sv_GW and Hf_sv_GW at 900 eV": 9.6}}, {"distance_Å": 1.2, "all_electrons_eV": 70.9, "VASP_eV": {"Mo and Hf at 400 eV": -0.702, "Mo_pv and Hf_pv at 400 eV": 68.62, "Mo_sv_GW and Hf_sv_GW at 900 eV": 80.97}, "error_in_%": {"Mo and Hf at 400 eV": -101.0, "Mo_pv and Hf_pv at 400 eV": -3.2, "Mo_sv_GW and Hf_sv_GW at 900 eV": 14.2}}, {"distance_Å": 1.3, "all_electrons_eV": 40.27, "VASP_eV": {"Mo and Hf at 400 eV": -5.736, "Mo_pv and Hf_pv at 400 eV": 39.18, "Mo_sv_GW and Hf_sv_GW at 900 eV": 47.13}, "error_in_%": {"Mo and Hf at 400 eV": -114.2, "Mo_pv and Hf_pv at 400 eV": -2.7, "Mo_sv_GW and Hf_sv_GW at 900 eV": 17.0}}, {"distance_Å": 1.4, "all_electrons_eV": 21.32, "VASP_eV": {"Mo and Hf at 400 eV": -8.364, "Mo_pv and Hf_pv at 400 eV": 20.46, "Mo_sv_GW and Hf_sv_GW at 900 eV": 25.44}, "error_in_%": {"Mo and Hf at 400 eV": -139.2, "Mo_pv and Hf_pv at 400 eV": -4.0, "Mo_sv_GW and Hf_sv_GW at 900 eV": 19.4}}, {"distance_Å": 1.5, "all_electrons_eV": 9.634, "VASP_eV": {"Mo and Hf at 400 eV": -9.434, "Mo_pv and Hf_pv at 400 eV": 8.937, "Mo_sv_GW and Hf_sv_GW at 900 eV": 11.94}, "error_in_%": {"Mo and Hf at 400 eV": -197.9, "Mo_pv and Hf_pv at 400 eV": -7.2, "Mo_sv_GW and Hf_sv_GW at 900 eV": 23.9}}, {"distance_Å": 1.6, "all_electrons_eV": 2.553, "VASP_eV": {"Mo and Hf at 400 eV": -9.565, "Mo_pv and Hf_pv at 400 eV": 2.038, "Mo_sv_GW and Hf_sv_GW at 900 eV": 3.771}}, {"distance_Å": 1.8, "all_electrons_eV": -4.055, "VASP_eV": {"Mo and Hf at 400 eV": -8.695, "Mo_pv and Hf_pv at 400 eV": -4.265, "Mo_sv_GW and Hf_sv_GW at 900 eV": -3.804}}, {"distance_Å": 2.0, "all_electrons_eV": -6.106, "VASP_eV": {"Mo and Hf at 400 eV": -7.73, "Mo_pv and Hf_pv at 400 eV": -6.183, "Mo_sv_GW and Hf_sv_GW at 900 eV": -6.127}}, {"distance_Å": 2.2, "all_electrons_eV": -6.254, "VASP_eV": {"Mo and Hf at 400 eV": -6.768, "Mo_pv and Hf_pv at 400 eV": -6.282, "Mo_sv_GW and Hf_sv_GW at 900 eV": -6.304}}, {"distance_Å": 2.4, "all_electrons_eV": -5.571, "VASP_eV": {"Mo and Hf at 400 eV": -5.697, "Mo_pv and Hf_pv at 400 eV": -5.567, "Mo_sv_GW and Hf_sv_GW at 900 eV": -5.593}}]}, "notes_on_the_results": {"doubts": ["At 1.8, 2.2 Å a coupled-cluster amplitude is over 0.25, so one determinant describes the pair poorly, and MP2 and CCSD(T) are less sure there.", "At 1.4, 1.5, 1.6, 1.8, 2 Å MP2 is over 1.5 eV and over 10% from CCSD(T), so its second order isn't enough there."]}, "run_times": ["a free atom's levels in PySCF, in r²SCAN and then Hartree–Fock, to choose its frozen core, 2 runs (1 atoms): 10 to 20 s each on 16 vCPUs (AMD EPYC).", "all-electron runs of a free atom in PySCF: a search of its configurations in r²SCAN, and then LDA, PBE0, ωB97M-V, Hartree–Fock, MP2 and CCSD(T), 2 runs (1 atoms): 251 to 657 s each on 16 vCPUs (AMD EPYC, Intel Xeon).", "all-electron runs of the pair at each distance in PySCF: a search of its configurations in r²SCAN, and then LDA, PBE0, ωB97M-V, Hartree–Fock, MP2 and CCSD(T) (2 atoms): 11,694 s on 32 vCPUs (AMD EPYC).", "a search of the pair's configurations, in all-electron Hartree–Fock in PySCF (2 atoms): 5,886 s on 32 vCPUs (Intel Xeon).", "all-electron runs of a free atom in PySCF, from each high-spin filling of its s and d orbitals: r²SCAN, LDA, PBE0, ωB97M-V, Hartree–Fock, MP2 and CCSD(T), 2 runs (1 atoms): 195 to 282 s each on 16 vCPUs (AMD EPYC, Intel Xeon).", "all-electron r²SCAN single points without spin in PySCF, of the pair and its atoms (2 atoms): 689 s on 16 vCPUs (Intel Xeon)."]}